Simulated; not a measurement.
{"subject": "Diffusion of one W adatom on Ta(110) with Au in a quarter of its top layer", "series": ["Adatoms on Ta(110) with Au in a quarter of its top layer, in which the adatom changes", "W adatoms on Ta(110), with a solute in a quarter of its top layer, in which the solute changes"], "substrate": "The cell has Au₄Ta₆₀ and one adatom, in 11.41 × 11.41 Å at 109°, and is 22.5 Å high. It was cut from the bcc crystal (a = 3.294 Å in r²SCAN+rVV10), with close-packed rows along x, and its lowest 32 atoms are held. The added element's arrangement is a chosen model, p(2×2), and wasn't compared with others, such as mixed, clustered or misfitted ones. The clean slab was relaxed in each semilocal method, also from one random shake, which found nothing lower by over 0.02 eV. No other reconstruction was tried, whatever the real face does.", "method": {"r²SCAN+rVV10": "Plane-wave PAW in the DFT code, with a cutoff of 450 eV (the middle of a smooth one), 3 × 3 k-points centred on Γ, Gaussian smearing of 0.15 eV extrapolated to zero, and a dipole correction. Spin is collinear, with a free moment. Each site and saddle is converged to 0.03 eV/Å on DFT's own forces, and each saddle's DFT curvature along its path is negative or nearly zero, unless a doubt says otherwise. Forces had an SCF tolerance of 1e-6 eV an atom, which is looser than the default. Each energy had the default, and the program's search for lower electronic states.", "PBEsol": "Converged in the same way at its own lattice constant (-0.4%), with a cutoff of 420 eV. Its points began at r²SCAN+rVV10's, and it had no search of its own for other sites or paths.", "RPBE": "Converged in the same way at its own lattice constant (+1.4%), with a cutoff of 420 eV. Its points began at r²SCAN+rVV10's, and it had no search of its own for other sites or paths.", "search": "The learned potential PET-MAD-S v1.6.0 and then PET-OMAD-S v1.0.0, corrected to this case's 32 r²SCAN+rVV10 points, proposed the structures. From 13 unlike places it found 2 sites and traced 5 paths between sites, and 2 exchanges with one surface atom, of which DFT followed the lowest if it came within about 0.6 eV of the hops. Every energy here is DFT's, but which sites a saddle joins, and the stability of each point in other directions, rest on that corrected potential.", "left_out": "The energies have no zero-point or thermal part, and no spin–orbit coupling. The cell is neutral, and the surface has no defects but those named."}, "known_errors": ["No measurement on a strained, capped, alloyed or partly covered metal was compared. Against 87 measured barriers on flat faces, mostly of metals, r²SCAN+rVV10's median error is 26% (0.08 eV), more often too high than too low, which misses our mark of 20%. Between cases that share an adatom or a substrate and differ by over 0.1 eV, it has the right order in 169 of 186 pairs, with a mean error of 47% of the mean difference. The measurements have errors too, and those of different laboratories sometimes differ severalfold. On the 67 that all three have, the median errors are 25% in r²SCAN+rVV10, 26% in PBEsol and 19% in RPBE.", "Against 26 measured adsorption energies of metal atoms, nearly all on metals, r²SCAN+rVV10's median error is 26% (0.53 eV; always guessing the measured median gives 15%), and it binds too strongly in 21. That misses our mark of 10%.", "A harder search from other starts, begun on another potential, was made for 24 random cases of this sort. It changed none of 31 barriers by over 0.03 eV, and 2 more had a value in only one of the searches. Rearranged structures are only met by chance, and it met one over 0.1 eV below the usual search's lowest in 1 of those cases. In one its lowest site was 1.6 eV (20%) higher.", "In 15 random cases on flat metals, two more layers with a finer k-mesh and more vacuum changed barriers by a mean of 0.01 eV (2% of their mean size) and at most 0.03 eV, and adsorption energies by a mean of 0.04 eV (1% or less of their mean size) and at most 0.14 eV. In 1 case the larger cell gave no barrier. In one more the two cells' lowest sites were unlike structures, 2.8 eV apart.", "In 11 random cases on flat metals, a wider cell changed barriers by a mean of 0.01 eV (3% of their mean size) and at most 0.07 eV, and adsorption energies by a mean of 0.04 eV (1% of their mean size) and at most 0.11 eV. In one more the two cells' lowest sites were unlike structures, 1.1 eV apart."], "meanings": "An adsorption energy is from the clean slab and the free atom, and is negative where the atom binds. A barrier for hopping is the highest saddle on the lowest route that was found from the adatom's lowest site to a copy of it, less that site's energy. A structure counts as rearranged, and not as a site, if an atom of the slab has left its place, or if the adatom lies over 2 Å below where it would touch the slab from above (by covalent radii). In an exchange the adatom takes a surface atom's place, and that atom becomes the adatom. Its barrier also counts from the lowest site.", "energies_eV": {"barrier for hopping, in the easiest direction": {"r²SCAN+rVV10": 1.51, "PBEsol": 1.437, "RPBE": 1.385}, "barrier for exchange with a surface atom": {"r²SCAN+rVV10": 1.077, "PBEsol": 1.047, "RPBE": 0.75}, "adsorption energy": {"r²SCAN+rVV10": -6.165, "PBEsol": -6.868, "RPBE": -5.645}, "energy after an exchange, from the adatom's lowest site": {"r²SCAN+rVV10": -2.076}}, "agreement_between_methods": ["The barrier for hopping spans 0.125 eV among these 3 methods, or 9% of their mean size.", "The adsorption energy spans 1.223 eV among these 3 methods, or 20% of their mean size.", "Of the easiest hop and exchange, exchange is lower in r²SCAN+rVV10, PBEsol and RPBE.", "They agree on the sign of each energy that more than one of them gives."], "rates_per_second": {"about": "At 25, 100, 250 and 400 °C, for crossing one copy of that saddle from the site that its barrier counts from, by transition-state theory with no tunnelling or recrossing. Every method takes r²SCAN+rVV10's prefactors, which treat the adatom alone, on a held slab, as a quantum harmonic oscillator. The prefactors haven't been checked against measurements, and an error of 0.1 eV in a barrier changes a rate 49-fold at 25 °C and 5.6-fold at 400 °C.", "hopping, in the easiest direction": {"prefactor": "2.9e12, 2.9e12, 2.9e12, 2.9e12 (from vibrations of 3.1, 3.6 and 4.5 THz at the site, and 3.6 and 5.1 THz across the saddle)", "r²SCAN+rVV10": "8.6e-14, 1.2e-8, 8.1e-3, 1.4e1", "PBEsol": "1.5e-12, 1.1e-7, 4.1e-2, 5.0e1", "RPBE": "1.1e-11, 5.6e-7, 1.3e-1, 1.2e2", "fastest_over_slowest": "1.3e2, 49, 16, 8.6"}, "exchange with a surface atom": {"prefactor": "2.9e12, 2.9e12, 2.9e12, 2.9e12 (assumed to be that for hopping in the easiest direction, so these rates may be tenfold off or more)", "r²SCAN+rVV10": "1.8e-6, 8.1e-3, 1.2e2, 2.5e4", "PBEsol": "5.8e-6, 2.1e-2, 2.3e2, 4.1e4", "RPBE": "6.0e-1, 2.1e2, 1.7e5, 6.9e6", "fastest_over_slowest": "3.4e5, 2.6e4, 1.4e3, 2.8e2"}}, "routes_in_r²SCAN+rVV10": {"barrier for hopping, in the easiest direction": "Routes of this height span the whole plane. On the corrected potential one of them has 2 moves, of 2.8 and 2.9 Å, and advances by (1.9, -5.4) Å.", "barrier for exchange with a surface atom": "On the corrected potential the Au atom that is pushed out ends 3.4 Å from where the adatom was."}, "sites_and_saddles_in_r²SCAN+rVV10": {"lowest site": {"place": "a long bridge (the lattice's own site)", "nearest_neighbours_A": "1 Ta at 2.46, 1 Au at 2.59, 2 Ta at 2.59", "height_over_the_clean_slab's_outermost_atom_A": 1.44, "most_displaced_atom_of_the_slab": "Ta, by 0.45 Å", "adatom's_Bader_charge_e": -0.38, "adatom's_Hirshfeld_moment_muB": 0.0, "change_in_the_work_function_eV": -0.23, "atoms_around_the_adatom_A": "W 0.00 0.00 0.00; Ta 1.13 1.58 -1.51; Au -1.25 -1.74 -1.45; Ta 1.74 -1.31 -1.39; Ta -1.81 1.22 -1.40; Ta -0.07 -0.09 -3.59"}, "saddle of the hop": {"energy_over_the_lowest_site_eV": 1.51, "place": "a short bridge", "nearest_neighbours_A": "1 Ta at 2.37, 1 Au at 2.50", "height_over_the_clean_slab's_outermost_atom_A": 1.74, "most_displaced_atom_of_the_slab": "Au, by 0.26 Å", "adatom's_Bader_charge_e": -0.21, "adatom's_Hirshfeld_moment_muB": 0.0, "change_in_the_work_function_eV": -0.28, "adatom's_rough_share_of_the_motion_along_the_path": 0.92, "atoms_around_the_adatom_A": "W 0.00 0.00 0.00; Ta -0.68 1.36 -1.81; Au 0.61 -1.63 -1.80; Ta 2.15 1.08 -1.60; Ta -2.24 -1.39 -1.66; Ta -3.52 1.19 -1.70; Ta 3.41 -1.49 -1.72"}, "saddle of the exchange": {"energy_over_the_lowest_site_eV": 1.077, "nearest_neighbours_A": "1 Ta at 2.46, 2 Ta at 2.56, 1 Au at 2.60", "height_over_the_clean_slab's_outermost_atom_A": 1.25, "most_displaced_atom_of_the_slab": "Au, by 1.59 Å, with its neighbours 1 W at 2.60, 2 Ta at 2.67, 1 Ta at 2.76 Å", "adatom's_Bader_charge_e": -0.46, "adatom's_Hirshfeld_moment_muB": 0.43, "cell's_moment_muB": 0.27, "change_in_the_work_function_eV": 0.02, "adatom's_rough_share_of_the_motion_along_the_path": 0.3, "atoms_around_the_adatom_A": "W 0.00 0.00 0.00; Ta -1.22 -1.72 -1.28; Ta 1.74 -1.40 -1.25; Ta -1.90 1.18 -1.25; Au 1.49 2.12 -0.08; Ta -0.01 -0.01 -3.29; Ta 3.74 1.37 -1.33; Ta 0.04 3.98 -1.33"}, "end of the exchange": {"energy_over_the_lowest_site_eV": -2.076, "nearest_neighbours_A": "1 Au at 2.69, 2 Ta at 2.71, 1 Ta at 2.72, 3 Ta at 2.77, 2 Ta at 3.21, 1 Ta at 3.23", "height_over_the_clean_slab's_outermost_atom_A": -0.04, "most_displaced_atom_of_the_slab": "Au, by 2.64 Å, with its neighbours 1 Ta at 2.68, 1 W at 2.69, 2 Ta at 2.93 Å", "place": "in the place of the atom that it pushed out", "adatom's_Bader_charge_e": -0.72, "adatom's_Hirshfeld_moment_muB": 0.0, "change_in_the_work_function_eV": -0.02, "atoms_around_the_adatom_A": "W 0.00 0.00 0.00; Au 1.01 1.42 2.04; Ta 0.94 -2.54 0.04; Ta -2.71 0.04 0.04; Ta -0.90 -1.28 -2.22; Ta -0.80 2.65 0.09; Ta 2.76 0.13 0.08; Ta 1.00 1.42 -2.16; Ta -1.85 1.43 -2.20; Ta 1.96 -1.27 -2.20; Ta -1.87 -2.64 0.04; Ta 2.05 2.90 0.06"}, "other site 1": {"energy_over_the_lowest_site_eV": 0.492, "place": "a long bridge (the lattice's own site)", "nearest_neighbours_A": "2 Ta at 2.47, 1 Ta at 2.76", "height_over_the_clean_slab's_outermost_atom_A": 1.64, "most_displaced_atom_of_the_slab": "Ta, by 0.15 Å", "adatom's_Bader_charge_e": -0.38, "adatom's_Hirshfeld_moment_muB": 0.0, "change_in_the_work_function_eV": -0.26, "atoms_around_the_adatom_A": "W 0.00 0.00 0.00; Ta -1.02 -1.46 -1.71; Ta 1.04 1.45 -1.71; Ta 1.87 -1.32 -1.54; Au -1.86 1.32 -1.57; Ta 0.01 -0.01 -3.96"}}, "clean_surface": {"work_function_eV": {"r²SCAN+rVV10": 4.56, "PBEsol": 4.52, "RPBE": 4.27}, "top_layer's_d_band_centre_from_the_Fermi_level_eV": {"r²SCAN+rVV10": {"Au": -4.72, "Ta": 1.01}}}, "free_atom": {"moment_muB": {"r²SCAN+rVV10": 6.0, "PBEsol": 6.0, "RPBE": 6.0}, "note": "Each is that method's lowest state, while the real atom has 4 unpaired electrons (by ASE's table)."}, "run_times": ["r²SCAN+rVV10 relaxation of a bulk metal in the DFT code (1 atoms): 12 s on 8 vCPUs (AMD EPYC).", "r²SCAN+rVV10 relaxation of a clean slab (64 atoms): 897 s on 16 vCPUs (AMD EPYC).", "search for sites and paths on the learned potential PET-MAD-S v1.6.0 (65 atoms): 189 s on 8 vCPUs (Intel Xeon).", "r²SCAN+rVV10 single points that steer the search in the DFT code, 6 runs (65 atoms): 705 to 1,364 s each on 16 vCPUs (AMD EPYC, AMD EPYC 9755, Intel Xeon 6975P-C).", "search for sites and paths on the learned potential PET-OMAD-S v1.0.0, corrected to the DFT points so far, 3 runs (65 atoms): 141 to 324 s each on 8 vCPUs (AMD EPYC).", "r²SCAN+rVV10 points that settle a minimum, and its search for lower states, in the DFT code, 3 runs (65 atoms): 1,712 to 4,357 s each on 16 vCPUs (AMD EPYC, Intel Xeon).", "r²SCAN+rVV10 points that settle a saddle, and its search for lower states, in the DFT code, 3 runs (65 atoms): 1,664 to 2,893 s each on 16 vCPUs (AMD EPYC).", "r²SCAN+rVV10 single point of a clean slab, with the search for lower states, in the DFT code (64 atoms): 1,812 s on 16 vCPUs (Intel Xeon 6975P-C).", "r²SCAN+rVV10 states of a free atom in the DFT code (1 atoms): 31 s on 8 vCPUs (AMD EPYC).", "r²SCAN+rVV10 single points for the adatom's vibrations in the DFT code, 2 runs (65 atoms): 427 to 687 s each on 16 vCPUs (AMD EPYC).", "PBEsol relaxation of a bulk metal in the DFT code (1 atoms): 8 s on 8 vCPUs (AMD EPYC).", "PBEsol relaxation of a clean slab, 2 runs (64 atoms): 98 to 551 s each on 16 vCPUs (Intel Xeon).", "PBEsol single point of a clean slab, with the search for lower states, in the DFT code (64 atoms): 662 s on 16 vCPUs (Intel Xeon).", "PBEsol states of a free atom in the DFT code (1 atoms): 13 s on 8 vCPUs (AMD EPYC).", "PBEsol points that settle a minimum, and its search for lower states, in the DFT code (65 atoms): 921 s on 16 vCPUs (Intel Xeon).", "PBEsol points that settle a saddle, and its search for lower states, in the DFT code, 3 runs (65 atoms): 842 to 1,536 s each on 16 vCPUs (AMD EPYC, Intel Xeon).", "RPBE relaxation of a bulk metal in the DFT code (1 atoms): 9 s on 8 vCPUs (AMD EPYC).", "RPBE relaxation of a clean slab, 2 runs (64 atoms): 38 to 518 s each on 16 vCPUs (AMD EPYC).", "RPBE single point of a clean slab, with the search for lower states, in the DFT code (64 atoms): 681 s on 16 vCPUs (AMD EPYC).", "RPBE states of a free atom in the DFT code (1 atoms): 13 s on 8 vCPUs (AMD EPYC).", "RPBE points that settle a minimum, and its search for lower states, in the DFT code (65 atoms): 762 s on 16 vCPUs (AMD EPYC).", "RPBE points that settle a saddle, and its search for lower states, in the DFT code, 3 runs (65 atoms): 932 to 1,279 s each on 16 vCPUs (AMD EPYC)."]}